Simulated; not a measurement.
{"formula": "TaVCo", "space_group": "Amm2", "property": "relaxed structure and formation energy", "method": {"name": "r²SCAN", "program": "dft", "known_error": "On magnetic metals in our tests, it missed measured formation enthalpies by 0.08 eV per atom and volumes by 2% on average. Its competing phases and elements may have used any of our builds. Put on one zero, their energies agreed within 0.13 meV per atom in nine of ten, but about one magnetic run in fifty ended in another state."}, "notes": ["A learned potential took the relaxation's first steps, and DFT finished it. No distortion of lower symmetry was looked for, except any that an order of spins or orbitals brings, so the crystal may be unstable against one.", "The values with spin–orbit coupling rest on a further run, with no atom moved and the spins started along c. All the others leave it out.", "The hull is built from a list of measured and predicted phases of these elements, in the same method. Most of those were relaxed by a learned potential and then loosely by DFT, which in a few left the potential's cell as it was.", "In our tests the cohesive energies of 22 transition metals missed by 0.4 eV per atom on average, and a compound carries its elements' errors in proportion.", "The states at the Fermi level are averaged over about 0.1 eV.", "A label such as Ta1 counts that element's sites, in the structure's order.", "The formation energy is relative to bcc Ta, bcc V and ferromagnetic fcc Co (lower in r²SCAN than its usual form).", "r²SCAN puts the magnetic metals Cr, Fe and Co too low in energy beside many of their compounds, so one that has been made can seem unstable, most of all where that element is among its competing phases. In our tests, the formation energies of CoSb, Co₂P, Zr₂Co, HfCo₂, FeGe, FeSi and Cr₃Si lay about 0.1 to 0.2 eV per atom above measured ones, but those of Pt's alloys with Cr or Fe (CrPt₃, FePt, FePt₃ and Fe₃Pt) lay about as far below.", "r²SCAN can give a metal moments that are too large, or that the real one lacks, and can choose the wrong order."], "values": {"formation_energy_eV_per_atom": -0.175, "energy_above_hull_meV_per_atom": 17, "cohesive_energy_eV_per_atom": 5.96, "band_gap_eV": 0.0, "states_at_fermi_level_per_eV_per_atom": 0.86, "unenhanced_sommerfeld_coefficient_mJ_per_K2_per_mol_of_atoms": 2.03, "density_g_per_cm3": 11.75, "volume_Å3_per_atom": 13.7, "magnetic_order": "antiferromagnetic", "kind_of_order_is_decided_in_this_method": true, "net_moment_μB_per_formula_unit": 0.0, "formation_energy_with_spin_orbit_eV_per_atom": -0.179, "band_gap_with_spin_orbit_eV": 0.0, "states_at_fermi_level_with_spin_orbit_per_eV_per_atom": 0.88, "dimensions_of_bonding": 3, "is_polar": true, "nearest_neighbours_Å": {"V–Co": 2.34, "V–V": 2.4, "Ta–Co": 2.77}, "neighbours": {"Ta1": "5 Co (1 at 2.77, 2 at 2.78 and 2 at 2.88 Å), 7 V (2 at 2.85, 2 at 2.88 and 3 at 2.92 Å) and 4 Ta (1 at 2.98 and 3 at 3.02 Å)", "Ta2": "7 Co at 2.81 to 2.91 Å, 5 V (2 at 2.85, 2 at 2.86 and 1 at 2.88 Å) and 4 Ta (1 at 2.85, 1 at 2.98 and 2 at 3.02 Å)", "V1": "4 Co (2 at 2.34, 1 at 2.38 and 1 at 2.50 Å), 2 V at 2.56 Å and 6 Ta (2 at 2.86, 3 at 2.88 and 1 at 2.92 Å) [icosahedron]", "V2": "4 V (1 at 2.40, 1 at 2.51 and 2 at 2.56 Å), 2 Co at 2.41 and 2.51 Å and 6 Ta (4 at 2.85 and 2 at 2.92 Å) [icosahedron]", "Co1": "6 V (2 at 2.41, 2 at 2.50 and 2 at 2.51 Å) and 6 Ta (4 at 2.88 and 2 at 2.91 Å) [icosahedron]", "Co2 and Co3": "4 Co at 2.36 to 2.55 Å, 2 V at 2.34 to 2.38 Å and 6 Ta at 2.77 to 2.87 Å [icosahedron]"}, "lowest_mixture_of_other_formulas": [{"formula": "TaVCo2", "space_group": "Fm-3m", "share_of_atoms": 0.4, "formation_energy_eV_per_atom": -0.193, "structure_is_from": "our own calculations"}, {"formula": "Ta4V7Co", "space_group": "C2", "share_of_atoms": 0.4, "formation_energy_eV_per_atom": -0.183, "structure_is_from": "our own calculations"}, {"formula": "TaCo", "space_group": "Pm-3m", "share_of_atoms": 0.2, "formation_energy_eV_per_atom": -0.207, "structure_is_from": "the Materials Project"}], "energy_above_that_mixture_meV_per_atom": 17}, "structure": {"cell": {"a": 7.859, "b": 4.91, "c": 8.517}, "sites": [["Ta", "4c", 0.1923, 0, 0], ["Ta", "4c", 0.3189, 0, 0.33], ["V", "4c", 0.2658, 0, 0.6641], ["V", "4d", 0, 0.2444, 0.2579], ["Co", "2a", 0, 0, 0.5032], ["Co", "2b", 0.5, 0, 0.8419], ["Co", "4e", 0.5, 0.2409, 0.0823]], "relaxed_in": "r²SCAN", "before_relaxation": {"source": "a calculated one from the Open Quantum Materials Database", "space_group": "Amm2", "cell": {"a": 7.892, "b": 4.905, "c": 8.519}, "sites": [["Ta", "4c", 0.1928, 0, 0], ["Ta", "4c", 0.318, 0, 0.3301], ["V", "4c", 0.2638, 0, 0.6643], ["V", "4d", 0, 0.2432, 0.2585], ["Co", "2a", 0, 0, 0.5043], ["Co", "2b", 0.5, 0, 0.8405], ["Co", "4e", 0.5, 0.2424, 0.081]]}}, "notes_on_the_results": {"notes": ["Another structure of this formula, one from the Materials Project in space group Amm2 too but with its atoms arranged differently, lies 13 meV per atom above the crystal.", "The relaxed crystal is itself among the listed phases, one from OQMD."]}, "run_times": {"relaxation_and_ground_state": ["The learned potential PET-OMat, first guess at the structure, which DFT may not use (12 atoms): 8 s on 4 vCPUs (AMD EPYC).", "r²SCAN single point, 2 runs (12 atoms): 25 s (288 k-points, light settings) and 28 s (75 k-points, spin-polarised) on 4 vCPUs (AMD EPYC).", "r²SCAN single point, 11 runs (spin-polarised): from 15 s (12 atoms, 320 k-points, light settings) to 2.7 min (24 atoms, 160 k-points, light settings) on 16 vCPUs (AMD EPYC), summing to 10 min.", "r²SCAN relaxation, 2 runs (spin-polarised): 40 s (12 atoms, 256 k-points, 5 steps) and 45 s (24 atoms, 128 k-points, 4 steps) on 16 vCPUs (AMD EPYC).", "r²SCAN single point, 2 runs (24 atoms, spin-polarised, light settings): 2.0 min (144 k-points) and 4.1 min (192 k-points) on 16 vCPUs (AMD EPYC).", "r²SCAN single point with band energies (24 atoms, 300 k-points, bands at 145 k-points, spin-polarised): 1.9 min on 16 vCPUs (AMD EPYC).", "r²SCAN single point with density of states (24 atoms, 72 k-points, 576-point k-mesh for the density of states, spin-polarised): 76 s on 16 vCPUs (AMD EPYC).", "r²SCAN+SOC single point with density of states (24 atoms, 72 k-points, 576-point k-mesh for the density of states): 3.2 min on 16 vCPUs (AMD EPYC).", "Together these used 6.6 vCPU-hours."]}}